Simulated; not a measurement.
{"material": "amorphous Ge₃₆Si₂₇Te₃₇", "family": "selector and phase-change alloys", "design": {"base": "Si", "second": "Ge", "second_percent": 36, "third": "Te", "third_percent": 37, "fourth": null, "fourth_percent": 0}, "nominal_atomic_percent": {"Ge": 36.0, "Si": 27.0, "Te": 37.0}, "method": "One cell of this glass, which learned potentials quenched from the melt and DFT then relaxed. One cell's values scatter about the glass's. The melts were cooled under a load, which was chosen to bring six trial glasses near their measured densities. So fast a quench leaves more disorder than a real glass has, and the composition may really crystallise or unmix. VASP then calculated the cells in r²SCAN+rVV10 at one k-point, without spin. A learned potential proposes how the ions follow a strain or a field, and directions in which it slides are pinned. That can leave one cell's modulus a fifth too high. The moduli are Voigt's averages, an upper bound. Neighbours are counted within 0.4 Å of the sum of their covalent radii but not across four-membered rings, and their means are over the atoms. The mean bond length averages each kind of bond's median. The formation energy is from the elements' crystals and molecules, with no correction. The electrons' responses are plain r²SCAN's. The spectrum is of independent electrons on a finer mesh, with the empty bands raised by HSE06's shift. Tauc's line is fitted where α is 100,000 to 400,000 per cm. The index is at 1550 nm, from that spectrum alone. The index leaves out the defects' absorption, below the Tauc gap or under 0.25 eV in r²SCAN. A nearly gapless cell's index can be a fifth from the others'.", "check_against_measurements": {"summary": "Against measurements on chalcogenide films and glasses, this method's mean error, and its root-mean-square error in a change, were: density 3% low and 4% (32 cases, and 1 with no value); Young's modulus 14% low and 20% (32 cases); index 7% high and 11% (18 cases); dielectric constant κ 4% high and 24% (8 cases, and 2 with no value); Tauc gap 22% low and 29% (27 cases). Over amorphous materials of all sorts, they were 1% high and 2% for 50 bond lengths, and 1% high and 13% for 53 coordination numbers. Between like materials the Tauc gap did no better than predicting no change. There were too few cases to judge dielectric constant κ. No formation energy or thermal conductivity was compared.", "properties": {"density": {"bar": "met", "least_change_taken_as_resolved": "10%"}, "Young's modulus": {"bar": "missed, with an error in a change of 20%, against a bar of 13% and 44% for predicting no change", "least_change_taken_as_resolved": "22%"}, "refractive index": {"bar": "missed, with an error in a change of 11%, against a bar of 3.5% and 22% for predicting no change", "least_change_taken_as_resolved": "13%"}, "mean bond length": {"bar": "missed, with an error in a change of 2.7% among films, against a bar of 2% and 22% for predicting no change", "least_change_taken_as_resolved": "4%"}, "mean coordination number": {"bar": "missed, with an error in a change of 13% (15% among films), against a bar of 10% and 69% for predicting no change", "least_change_taken_as_resolved": "17%"}}, "failed": {"Tauc gap, between like materials": "an error in a change of 29%, against a bar of 9% and 24% for predicting no change"}}, "atoms_in_the_cell": {"Ge": 36, "Si": 27, "Te": 37}, "density_g_per_cm3": 4.658, "youngs_modulus_gpa": 37.394, "mean_coordination": 3.18, "mean_bond_length_angstrom": 2.529, "formation_energy_ev_per_atom": 0.104, "refractive_index": 4.111, "tauc_gap_ev": 0.673, "bulk_modulus_gpa": 27.217, "shear_modulus_gpa": 14.71, "hse06_gap_between_levels_at_gamma_ev": 0.612, "failures": ["It gave no response to a field. Its ε∞ was very uneven or far too large, as a level in the gap can make it, and is left out."], "structure_from_the_learned_potential": {"cubic_cell_side_angstrom": 14.197, "positions_angstrom": {"Ge": [[11.945, 10.564, 10.655], [2.73, 9.457, 11.538], [3.083, 3.512, 13.113], [10.487, 6.663, 13.44], [9.593, 7.938, 4.845], [11.938, 5.112, 3.706], [9.998, 14.169, 10.446], [4.344, 10.993, 10.471], [9.33, 3.684, 1.09], [9.088, 2.36, 13.173], [7.212, 4.909, 0.47], [3.227, 11.531, 0.692], [5.51, 5.036, 2.359], [2.402, 4.007, 6.867], [3.357, 4.277, 1.39], [3.345, 7.489, 10.173], [13.793, 6.633, 6.64], [12.761, 7.518, 1.202], [3.279, 8.177, 7.786], [2.988, 5.146, 10.803], [0.588, 12.973, 8.922], [11.591, 13.337, 1.023], [2.372, 12.314, 7.378], [5.967, 8.388, 0.189], [7.121, 0.769, 12.766], [4.775, 13.237, 13.82], [8.047, 6.559, 12.855], [1.942, 13.073, 3.548], [8.832, 2.821, 3.337], [14.116, 14.115, 13.894], [3.904, 10.534, 8.101], [10.85, 5.682, 1.577], [1.064, 13.158, 11.41], [0.656, 6.799, 0.041], [5.114, 7.081, 6.322], [12.013, 7.173, 4.989]], "Si": [[13.536, 5.393, 8.653], [11.02, 14.032, 4.661], [6.471, 3.246, 3.676], [2.073, 1.631, 6.379], [11.132, 13.933, 8.341], [12.108, 1.781, 5.311], [11.105, 3.936, 10.785], [12.169, 5.573, 12.051], [6.423, 10.087, 11.17], [11.845, 3.746, 8.544], [4.962, 6.885, 3.858], [9.102, 0.474, 3.515], [10.585, 3.522, 4.867], [1.734, 1.227, 4.015], [0.447, 1.004, 8.04], [13.807, 2.105, 3.697], [0.009, 4.409, 3.521], [12.435, 1.618, 7.64], [7.821, 9.937, 7.513], [9.798, 13.272, 6.514], [1.445, 4.431, 9.073], [4.643, 4.822, 7.078], [1.423, 5.551, 1.977], [12.538, 12.08, 8.796], [3.187, 2.078, 2.34], [1.149, 5.367, 5.333], [9.614, 10.963, 6.404]], "Te": [[8.547, 10.495, 9.861], [13.287, 8.789, 3.434], [7.605, 14.08, 5.494], [5.912, 8.997, 2.865], [5.483, 1.101, 2.719], [1.037, 2.195, 10.185], [7.818, 7.452, 6.901], [0.787, 8.813, 7.335], [4.05, 11.548, 3.192], [4.007, 0.146, 7.016], [14.0, 4.419, 13.355], [5.15, 4.289, 9.499], [5.802, 3.207, 12.978], [12.208, 12.277, 3.392], [5.947, 7.636, 10.67], [5.869, 11.149, 6.547], [7.576, 0.725, 10.105], [6.863, 10.826, 13.537], [3.813, 13.408, 11.241], [8.734, 6.843, 2.609], [9.848, 4.425, 7.132], [12.937, 7.217, 10.315], [8.61, 4.309, 11.223], [11.29, 9.08, 13.935], [11.441, 1.693, 11.971], [3.258, 8.954, 14.135], [0.39, 10.624, 11.998], [8.9, 13.547, 1.3], [6.306, 3.178, 6.205], [11.872, 10.143, 7.201], [10.602, 12.352, 12.215], [0.675, 12.031, 1.409], [12.553, 1.722, 1.531], [2.369, 7.183, 3.842], [2.541, 0.889, 0.143], [9.226, 10.357, 4.026], [0.577, 12.091, 5.496]]}}, "structure_relaxed_by_dft": {"cubic_cell_side_angstrom": 14.237, "positions_angstrom": {"Ge": [[11.955, 10.665, 10.73], [2.743, 9.371, 11.56], [3.074, 3.578, 13.12], [10.582, 6.732, 13.535], [9.709, 7.956, 4.889], [12.014, 5.161, 3.657], [9.992, 0.021, 10.463], [4.296, 10.94, 10.444], [9.24, 3.744, 1.078], [9.098, 2.393, 13.232], [7.176, 5.005, 0.431], [3.31, 11.474, 0.718], [5.512, 5.057, 2.352], [2.428, 4.009, 6.884], [3.368, 4.303, 1.369], [3.321, 7.476, 10.088], [13.808, 6.667, 6.661], [12.81, 7.677, 1.347], [3.167, 8.091, 7.691], [2.974, 5.174, 10.805], [0.581, 13.035, 8.971], [11.636, 13.588, 0.948], [2.336, 12.332, 7.378], [5.934, 8.275, 0.128], [7.091, 0.819, 12.889], [4.99, 13.097, 13.86], [8.11, 6.618, 12.855], [1.875, 13.086, 3.527], [8.843, 2.85, 3.327], [0.145, 0.016, 13.853], [3.825, 10.473, 8.041], [10.84, 5.631, 1.547], [1.102, 13.104, 11.507], [0.616, 6.802, 0.155], [5.292, 7.203, 6.388], [12.102, 7.229, 4.951]], "Si": [[13.567, 5.39, 8.662], [11.04, 14.105, 4.647], [6.481, 3.27, 3.69], [2.095, 1.631, 6.35], [11.144, 14.027, 8.357], [12.15, 1.812, 5.309], [11.166, 3.958, 10.819], [12.229, 5.614, 12.09], [6.373, 10.001, 11.134], [11.876, 3.745, 8.562], [5.061, 6.895, 3.897], [9.11, 0.499, 3.508], [10.641, 3.558, 4.827], [1.724, 1.22, 3.989], [0.454, 1.004, 7.992], [13.842, 2.13, 3.7], [0.044, 4.432, 3.576], [12.473, 1.645, 7.642], [7.864, 9.942, 7.503], [9.837, 13.344, 6.517], [1.436, 4.425, 9.076], [4.666, 4.911, 7.083], [1.477, 5.587, 2.07], [12.538, 12.186, 8.876], [3.193, 2.091, 2.339], [1.164, 5.391, 5.391], [9.639, 11.055, 6.454]], "Te": [[8.489, 10.528, 9.87], [13.463, 8.941, 3.565], [7.636, 14.118, 5.523], [5.945, 8.994, 2.759], [5.485, 1.105, 2.749], [1.04, 2.175, 10.155], [8.204, 7.452, 7.041], [0.666, 8.841, 7.499], [3.948, 11.468, 3.282], [4.008, 0.12, 7.063], [14.005, 4.448, 13.473], [5.138, 4.278, 9.513], [5.815, 3.308, 12.999], [12.207, 12.38, 3.282], [5.94, 7.544, 10.684], [5.857, 11.072, 6.514], [7.542, 0.735, 10.199], [6.874, 10.72, 13.527], [3.834, 13.354, 11.306], [8.783, 6.8, 2.723], [9.831, 4.275, 7.146], [13.029, 7.219, 10.335], [8.666, 4.319, 11.235], [11.348, 9.197, 14.065], [11.47, 1.724, 12.018], [3.229, 8.851, 14.166], [0.429, 10.563, 12.016], [8.889, 13.587, 1.294], [6.26, 3.152, 6.216], [11.826, 10.207, 7.35], [10.455, 12.362, 12.182], [0.708, 12.07, 1.282], [12.419, 1.919, 1.623], [2.445, 7.187, 3.938], [2.759, 0.841, 0.11], [9.292, 10.359, 4.07], [0.424, 12.266, 5.54]]}}, "run_times": ["melt and quench on a learned NEP in LAMMPS, and an anneal on PET-MAD-S 1.6, 6 runs (100 atoms): 753 to 787 s each on 4 vCPUs (Intel Xeon).", "r²SCAN+rVV10 relaxation in VASP, 6 runs (100 atoms): 303 to 663 s each on 16 vCPUs (AMD EPYC, Intel Xeon).", "r²SCAN response to a field in VASP, 4 runs (100 atoms): 1,631 to 3,045 s each on 16 vCPUs (AMD EPYC, Intel Xeon).", "r²SCAN+rVV10 force constants in VASP, 4 runs (100 atoms): 359 to 498 s each on 16 vCPUs (Intel Xeon).", "r²SCAN+rVV10 elastic constants in VASP, 5 runs (100 atoms): 701 to 1,197 s each on 16 vCPUs (AMD EPYC, Intel Xeon).", "HSE06 levels in VASP, 4 runs (100 atoms): 125 to 188 s each on 16 vCPUs (AMD EPYC, Intel Xeon).", "r²SCAN optical spectrum in VASP, 4 runs (100 atoms): 397 to 578 s each on 16 vCPUs (AMD EPYC, Intel Xeon).", "r²SCAN+rVV10 elastic constants in VASP, with no result: 307 s on 16 vCPUs (Intel Xeon)."]}